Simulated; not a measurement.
{"formula": "FeSiO3", "space_group": "C2/c", "property": "band gap", "method": {"name": "HSE06, without phonons or spin–orbit coupling", "program": "dft", "known_error": "In our tests on 44 magnetic insulators of 3d metals, HSE06 missed the measured gap, mostly an edge of absorption, by 0.7 eV on average, and was usually too wide."}, "notes": ["Whether the gap is direct is judged in the zone of the magnetic cell, which is twice as large as the crystal's primitive cell and folds its bands.", "Excitations within a partly filled d shell can absorb light far below this gap.", "The remaining notes are on the crystal's structure and ground state.", "The measured crystal that matches it was made under high pressure, and may be only metastable at normal pressure.", "r²SCAN+U can choose the wrong magnetic order, or give one to a crystal that really has none."], "values": {"band_gap_eV": 3.18, "gap_type": "direct", "least_direct_gap_eV": 3.18, "sizes_of_the_largest_moments_within_atomic_spheres_μB": {"Fe": 3.52}}, "structure": {"cell": {"a": 9.731, "b": 9.162, "c": 5.286, "beta": 108.65}, "sites": [["Fe", "4e", 0, 0.0966, 0.25], ["Fe", "4e", 0, 0.7452, 0.25], ["Si", "8f", 0.1994, 0.4144, 0.2378], ["O", "8f", 0.1246, 0.0865, 0.6599], ["O", "8f", 0.1206, 0.2614, 0.1306], ["O", "8f", 0.1449, 0.4718, 0.4837]], "relaxed_in": "r²SCAN+U (U = 2.5 eV on Fe)", "starting_structure": "a measured one from the Crystallography Open Database"}, "ground_state": {"method": "r²SCAN+U", "program": "dft", "energy_above_hull_meV_per_atom": 3, "band_gap_eV": 2.6, "magnetic_order": "antiferromagnetic"}, "run_times": {"this_property": ["HSE06 single point with band energies (40 atoms, 20 k-points, bands at 2 k-points, spin-polarised): 9.7 min on 16 vCPUs (AMD EPYC)."]}}